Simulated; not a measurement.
{"formula": "BaAgTaSe4", "space_group": "P2_1/m", "property": "refractive index and optical absorption", "method": {"name": "r²SCAN+rVV10 by independent particles, moved to HSE06's gap, without excitons, local fields, phonons or spin–orbit coupling", "program": "dft", "known_error": "In our tests on 54 crystals with direct gaps over 1.2 eV, it missed the refractive index measured below the gap by 3% on average, while Abbe numbers were about a quarter too high, and absorption near the edge was often only half the measured."}, "notes": ["The onsets share the error of HSE06's gap. In our tests on nine compounds of Cu with an early transition metal, HSE06 was usually too wide, by 0.3 eV on average, and in two such oxides of Ag it was within 0.25.", "Coordinates of k are in the reciprocal axes of the conventional cell.", "The remaining notes are on the crystal's structure and ground state.", "r²SCAN+rVV10 puts Cu's and Ag's filled d levels too high, so such a compound's gap is typically 0.6 to 1.1 eV too narrow, and can close."], "structure": {"cell": {"a": 6.285, "b": 7.486, "c": 8.833, "beta": 104.79}, "sites": [["Ag", "2e", 0.2003, 0.25, 0.3588], ["Ba", "2e", 0.2637, 0.25, 0.921], ["Ta", "2e", 0.6982, 0.25, 0.3106], ["Se", "2e", 0.8561, 0.25, 0.087], ["Se", "2e", 0.9583, 0.25, 0.5595], ["Se", "4f", 0.4589, -0.0043, 0.2731]], "relaxed_in": "r²SCAN+rVV10", "starting_structure": "a calculated one from the Alexandria database"}, "values": {"refractive_index_at_long_wavelengths": 2.6, "electronic_permittivity": 6.74, "refractive_index_at_589_nm": 2.91, "refractive_index_at_589_nm_by_polarisation": {"along b": 2.84, "at 31° from c": 2.86, "at 46° from a": 3.03}, "birefringence_at_long_wavelengths": 0.138, "birefringence_at_589_nm": 0.194, "abbe_number": null, "onset_of_direct_absorption_at_1_per_μm_eV": 2.46, "onset_above_band_gap_eV": 0.07, "onset_of_direct_absorption_at_10_per_μm_eV": 2.77, "direct_absorption_at_589_nm_per_μm": 0, "efficiency_of_an_ideal_solar_cell_0.5_μm_thick_by_direct_absorption_percent": 12.2}, "ground_state": {"method": "r²SCAN+rVV10", "program": "dft", "energy_above_hull_meV_per_atom": 59, "magnetic_order": "none"}, "notes_on_the_results": {"notes": ["Every transition is moved up by 0.45 eV, which makes the least direct gap 2.46 eV, as in HSE06. The band gap in HSE06 is 2.39 eV, and without phonons nothing is absorbed between the two.", "The transition across r²SCAN+rVV10's least direct gap, at the zone-boundary point k = (0.5, 0, −0.5), is weak: its Kane energy 2|p|²/m is 0.25 eV, as a mean over polarisations. The first transition at that point whose mean Kane energy is 1 eV or more lies 0.34 eV higher.", "Some polarisation reaches 1 per μm at 2.46 eV, and at 2.68 eV all of them do, a spread of 0.22 eV. The first polarisation lies along b and the last at 36° from a, 90° apart.", "Up to 9 eV, the mean ε₂, smoothed by 0.1 eV, has peaks of 9.0 at 3.7 eV and 6.8 at 6.5 eV.", "The mean index rises by 0.4297 from 656 to 486 nm, for an Abbe number of 4.4, which doesn't count, since the crystal absorbs at or near those wavelengths.", "Sunlight (AM1.5G) offers 7.6 mA/cm² above the band gap of 2.39 eV, of which a film 500 nm thick on a mirror, with no reflection at its front, absorbs 6.4 by direct transitions. With only the radiative loss of a perfect absorber with that gap, a film's efficiency would be 12.2%."]}, "run_times": {"this_property": ["HSE06 single point with band energies (14 atoms, 24 k-points, bands at 7 k-points): 35 s on 16 vCPUs (AMD EPYC).", "r²SCAN+rVV10 single point with independent-particle optics (14 atoms, 48 k-points, 24-point k-mesh for the optics, 198 bands, k·p interpolation between the k-points): 92 s on 4 vCPUs (AMD EPYC).", "r²SCAN+rVV10 single point with independent-particle optics (14 atoms, 48 k-points, 1 k-point for the optics, 47 empty bands): 43 s on 4 vCPUs (AMD EPYC).", "Together these used 18 vCPU-minutes."]}}